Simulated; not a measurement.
{"formula": "Ti2TaV2B6", "space_group": "Cmmm", "property": "electric field gradients and quadrupole couplings", "method": {"name": "r²SCAN", "program": "dft", "known_error": "In our tests on 74 crystals, 83 quadrupole couplings of various elements lay typically 10% from the measured ones, and within 25% four times in five, though small ones can be far off."}, "notes": ["The gradients are for atoms at rest. Vzz is the tensor's principal value of largest size. A coupling is the size of eQVzz/h, for the isotope's tabulated quadrupole moment Q (Stone, IAEA, INDC(NDS)-0833, 2021). A site's number counts its element's sites in the structure's order.", "Spin–orbit coupling is left out, which can move the gradients at and beside Ta. In our tests it moved some heavy elements' by next to nothing, and Bi's in Bi₂Se₃ by over half."], "caution": "Some of these results are doubtful; see the notes after them.", "values": {"sites": {"Ti": {"Vzz_1e21_V_per_m2": 1.19, "asymmetry": 0.2, "isotope": "49Ti", "quadrupole_coupling_size_MHz": 7.08, "highest_NQR_line_MHz": 1.51}, "Ta": {"Vzz_1e21_V_per_m2": 10.2, "asymmetry": 0.01, "isotope": "181Ta", "quadrupole_coupling_size_MHz": 781, "highest_NQR_line_MHz": 167}, "V": {"Vzz_1e21_V_per_m2": 2.22, "asymmetry": 0.47, "isotope": "51V", "quadrupole_coupling_size_MHz": 2.79, "highest_NQR_line_MHz": 0.585}, "B1": {"Vzz_1e21_V_per_m2": 0.13, "asymmetry": 0.81, "Vzz_axis": "along a", "isotope": "11B", "quadrupole_coupling_size_MHz": 0.13, "highest_NQR_line_MHz": 0.072}, "B2": {"Vzz_1e21_V_per_m2": 0.11, "asymmetry": 0.97, "isotope": "11B", "quadrupole_coupling_size_MHz": 0.105, "highest_NQR_line_MHz": 0.061}, "B3": {"Vzz_1e21_V_per_m2": 0.15, "asymmetry": 0.43, "Vzz_axis": "along b (towards a neighbouring B)", "isotope": "11B", "quadrupole_coupling_size_MHz": 0.147, "highest_NQR_line_MHz": 0.076}}}, "structure": {"cell": {"a": 3.029, "b": 21.806, "c": 3.181}, "sites": [["Ti", "4i", 0, 0.3814, 0], ["Ta", "2a", 0, 0, 0], ["V", "4j", 0, 0.197, 0.5], ["B", "4i", 0, 0.2725, 0], ["B", "4j", 0, 0.0854, 0.5], ["B", "4j", 0, 0.4578, 0.5]], "relaxed_in": "r²SCAN", "starting_structure": "a calculated one from the Open Quantum Materials Database"}, "ground_state": {"method": "r²SCAN", "program": "dft", "energy_above_hull_meV_per_atom": 57, "magnetic_order": "none"}, "notes_on_the_results": {"notes": ["By Löwdin's projections, B1's p orbital along the axis of Vzz holds 0.85 electrons, and the two across it 0.95 each on average; B2's p orbital along the axis of Vzz holds 0.95 electrons, and the two across it 0.89 each on average; B3's p orbital along the axis of Vzz holds 0.85 electrons, and the two across it 0.90 each on average. These counts move charge from anions to cations, so they compare only between sites with like neighbours, and to about 0.03 electron. In our tests an imbalance of under 0.2 electron followed the gradient poorly.", "At Ti, Ta and V, a coarser mesh of k-points may change the gradient by up to a quarter, or by 0.04 × 10²¹ V/m² where it is small.", "Where the asymmetry is near 1, Vzz's sign and axis say little."]}, "run_times": {"this_property": ["r²SCAN single point with electric field gradients (11 atoms, 2,520 k-points): 17 s on 16 vCPUs (Intel Xeon).", "r²SCAN single point with electric field gradients (11 atoms, 960 k-points): 27 s on 4 vCPUs (Intel Xeon).", "r²SCAN single point (11 atoms, 960 k-points): 23 s on 4 vCPUs (AMD EPYC).", "Together these used 7.9 vCPU-minutes."]}}